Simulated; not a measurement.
{"formula": "Zr5SnSb3", "space_group": "P6_3/mcm", "property": "orbital make-up of the electronic states", "method": {"name": "r²SCAN, with Löwdin's projections of the states", "program": "our DFT code", "known_error": "In our tests on 61 crystals, our DFT code and VASP agreed within 0.05 eV on a centre and 1 point on a share nine times in ten, but another choice of orbitals often changes a share by 10 to 60% of itself, and typically moves a centre by 0.1 eV, or by 0.3 for an early metal's d and 0.7 for a metal's p."}, "notes": ["Our DFT code projects the states on free atoms' orbitals, made orthogonal by Löwdin's method, and our own script averages over energy, so counts and shares are approximate.", "A shell's centre is the mean energy of the middle 80% of its filled states, over all its element's atoms, and its marks are the means around their 10% and 90% points. Its count includes its share of the bonds, so a formally empty shell has one too.", "Energies are from the Fermi level, and states are counted down to −17 eV. A shell may have gaps between its marks, so its centre is a mean and needn't be a level. Weight in a distant band can pull a mark far out, and the centre too.", "Densities of states are of both spins, and are converged to about 5%, except beside narrow peaks and in dips. Those at the Fermi level are averaged over about 0.1 eV, so beside a steep edge they take in its tail.", "The rest of the states lies in shells that aren't named, such as most elements' outer s, or in no orbital, as between the atoms. Most metals' empty p shells aren't projected on, so their neighbours' counts and shares take in part of that weight.", "These states are calculated without spin–orbit coupling, which would split Sb 5p and Sn 5p."], "structure": {"cell": {"a": 8.817, "c": 5.913}, "sites": [["Zr", "4d", "1/3", "2/3", 0], ["Zr", "6g", 0.2813, 0, 0.25], ["Sn", "2b", 0, 0, 0], ["Sb", "6g", 0.612, 0, 0.25]], "relaxed_in": "r²SCAN", "starting_structure": "a calculated one from the Open Quantum Materials Database"}, "values": {"filled_shells": {"Zr 4d": {"electrons_per_atom": 3.3, "centre_eV": -2.33, "lower_mark_eV": -6.2, "upper_mark_eV": -0.6}, "Sn 5s": {"electrons_per_atom": 1.3, "centre_eV": -8.36, "lower_mark_eV": -10.3, "upper_mark_eV": -4.6}, "Sn 5p": {"electrons_per_atom": 2.8, "centre_eV": -3.41, "lower_mark_eV": null, "upper_mark_eV": -1.3}, "Sb 5s": {"electrons_per_atom": 1.5, "centre_eV": -10.49, "lower_mark_eV": -11.3, "upper_mark_eV": -8.1}, "Sb 5p": {"electrons_per_atom": 3.5, "centre_eV": -3.93, "lower_mark_eV": -5.6, "upper_mark_eV": -2.1}}, "states_at_the_fermi_level_per_eV_per_atom": 0.66, "mean_states_per_eV_per_atom_in_ranges_from_the_fermi_level": {"−1.5 to 0 eV": 0.56, "−0.3 to 0 eV": 0.41, "0 to 0.3 eV": 0.61, "0 to 1.5 eV": 0.77}, "shares_at_the_fermi_level_percent": {"Zr 4d": 80, "Sb 5p": 8, "Sn 5p": 4, "Sb 5s": 1, "the rest": 8}, "states_at_the_fermi_level_per_eV_per_atom_of_its_element": {"Zr 4d": 0.95, "Sn 5s": 0.011, "Sn 5p": 0.21, "Sb 5s": 0.015, "Sb 5p": 0.16}}, "ground_state": {"method": "r²SCAN", "program": "our DFT code", "energy_above_hull_meV_per_atom": 33, "magnetic_order": "none"}, "notes_on_the_results": {"notes": ["Part of Sn 5p lies far down, among the s bands, which pull its lower mark down to −7.5 eV, so that isn't given as a value.", "Within 1.5 eV of the Fermi level the density of states, per eV and atom and averaged over about 0.1 eV, is highest (1.12) at the upper end of that range. Within 1.5 eV of the Fermi level it is lowest (0.30) at −0.25 eV."]}, "run_times": {"this_property": ["Our DFT code, r²SCAN single point with density of states (18 atoms, 150 k-points, 891-point k-mesh for the density of states): 30 s on 16 vCPUs (AMD EPYC)."]}}